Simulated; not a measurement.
{"formula": "BaCuScTe2Se", "space_group": "Cmcm", "property": "infrared spectrum", "method": {"name": "r²SCAN+rVV10, from the harmonic vibrations at Γ and the Born charges, with the response to a field in r²SCAN", "program": "dft", "known_error": "In our tests of r²SCAN on 200 measured infrared and Raman lines of 41 crystals, half of the frequencies were within 1.6% and nine in ten within 7%, soft ones worst, but no intensity was compared with a measurement."}, "notes": ["By symmetry, the optical modes are 5Ag + 4B1g + B2g + 5B3g, seen in Raman spectra alone; 6B1u + 6B2u + 4B3u, seen in infrared spectra alone; and 2Au, seen in neither.", "Only a few kinds of bond are examined in naming a mode's motion, so it may also stretch others.", "The lines are at their harmonic, transverse frequencies. Stability away from Γ wasn't calculated. Intensities are areas, averaged over directions and for a mole of the formula as it's written. A relative one has the largest as 100, and is null where symmetry forbids the line. Brackets give the direction of the field that is absorbed. Only the main shares of the kinetic energy are given.", "The values leave out spin–orbit coupling.", "The remaining notes are on the crystal's structure and ground state.", "r²SCAN+rVV10 puts Cu's and Ag's filled d levels too high, so such a compound's gap is typically 0.6 to 1.1 eV too narrow, and can close.", "With spin–orbit coupling a gap in r²SCAN+rVV10 is usually too narrow, so it needn't be nearer the real one than the gap without."], "values": {"infrared_active_lines": 16, "strongest_line_cm-1": 144, "its_intensity_km_per_mol": 591, "total_intensity_km_per_mol": 1912, "highest_polar_longitudinal_frequency_cm-1": 248, "lines": [{"frequency_cm-1": 52, "symmetry": "B1g", "relative_intensity": null, "raman_active": true, "kinetic_energy": "Cu 41%, Ba 31%, Se 23%"}, {"frequency_cm-1": 56, "symmetry": "Au", "relative_intensity": null, "raman_active": false, "kinetic_energy": "Te 85%"}, {"frequency_cm-1": 58, "symmetry": "B3u (∥ a)", "relative_intensity": 0, "raman_active": false, "kinetic_energy": "Cu 56%, Te 24%, Se 15%"}, {"frequency_cm-1": 61, "symmetry": "B1u (∥ c)", "relative_intensity": 0, "raman_active": false, "kinetic_energy": "Te 70%"}, {"frequency_cm-1": 67, "symmetry": "Ag", "relative_intensity": null, "raman_active": true, "kinetic_energy": "Ba 55%, Cu 18%, Se 16%"}, {"frequency_cm-1": 68, "symmetry": "B3g", "relative_intensity": null, "raman_active": true, "kinetic_energy": "Te 44%, Cu 39%, Ba 17%"}, {"frequency_cm-1": 70, "symmetry": "B1g", "relative_intensity": null, "raman_active": true, "kinetic_energy": "Ba 44%, Cu 30%, Te 20%"}, {"frequency_cm-1": 72, "symmetry": "B1u (∥ c)", "relative_intensity": 7, "raman_active": false, "kinetic_energy": "Sc 46%, Se 24%"}, {"frequency_cm-1": 77, "symmetry": "Ag", "relative_intensity": null, "raman_active": true, "kinetic_energy": "Te 37%, Ba 33%, Cu 24%"}, {"frequency_cm-1": 86, "symmetry": "B3u (∥ a)", "relative_intensity": 4, "raman_active": false, "kinetic_energy": "Ba 75%"}, {"frequency_cm-1": 91, "symmetry": "B2u (∥ b)", "relative_intensity": 2, "raman_active": false, "kinetic_energy": "Te 49%, Cu 34%"}, {"frequency_cm-1": 93, "symmetry": "B3g", "relative_intensity": null, "raman_active": true, "kinetic_energy": "Ba 61%, Te 34%"}, {"frequency_cm-1": 95, "symmetry": "B2u (∥ b)", "relative_intensity": 23, "raman_active": false, "kinetic_energy": "Ba 63%, Te 34%"}, {"frequency_cm-1": 96, "symmetry": "B2g", "relative_intensity": null, "raman_active": true, "kinetic_energy": "Te 100%"}, {"frequency_cm-1": 103, "symmetry": "B1u (∥ c)", "relative_intensity": 18, "raman_active": false, "kinetic_energy": "Ba 57%, Te 23%, Cu 16%"}, {"frequency_cm-1": 105, "symmetry": "B1g", "relative_intensity": null, "raman_active": true, "kinetic_energy": "Te 76%, Ba 23%"}, {"frequency_cm-1": 115, "symmetry": "B3g", "relative_intensity": null, "raman_active": true, "kinetic_energy": "Te 62%, Ba 18%, Se 16%"}, {"frequency_cm-1": 128, "symmetry": "Ag", "relative_intensity": null, "raman_active": true, "kinetic_energy": "Te 91%"}, {"frequency_cm-1": 143, "symmetry": "B2u (∥ b)", "relative_intensity": 0, "raman_active": false, "kinetic_energy": "Te 42%, Cu 40%, Sc 18%", "motion": "stretches Cu–Te"}, {"frequency_cm-1": 144, "symmetry": "B1u (∥ c)", "relative_intensity": 100, "raman_active": false, "kinetic_energy": "Se 38%, Sc 37%, Cu 19%"}, {"frequency_cm-1": 151, "symmetry": "B2u (∥ b)", "relative_intensity": 3, "raman_active": false, "kinetic_energy": "Se 72%"}, {"frequency_cm-1": 155, "symmetry": "B3g", "relative_intensity": null, "raman_active": true, "kinetic_energy": "Se 40%, Cu 33%, Te 26%", "motion": "stretches Cu–Te"}, {"frequency_cm-1": 156, "symmetry": "B3u (∥ a)", "relative_intensity": 69, "raman_active": false, "kinetic_energy": "Sc 62%, Te 18%"}, {"frequency_cm-1": 156, "symmetry": "Ag", "relative_intensity": null, "raman_active": true, "kinetic_energy": "Cu 52%, Te 46%", "motion": "stretches Cu–Te"}, {"frequency_cm-1": 160, "symmetry": "B1u (∥ c)", "relative_intensity": 2, "raman_active": false, "kinetic_energy": "Te 38%, Cu 32%, Se 21%", "motion": "stretches Cu–Te"}, {"frequency_cm-1": 160, "symmetry": "Ag", "relative_intensity": null, "raman_active": true, "kinetic_energy": "Se 76%"}, {"frequency_cm-1": 160, "symmetry": "Au", "relative_intensity": null, "raman_active": false, "kinetic_energy": "Sc 85%"}, {"frequency_cm-1": 164, "symmetry": "B3g", "relative_intensity": null, "raman_active": true, "kinetic_energy": "Se 44%, Te 35%, Cu 18%"}, {"frequency_cm-1": 170, "symmetry": "B1g", "relative_intensity": null, "raman_active": true, "kinetic_energy": "Se 71%, Cu 28%", "motion": "stretches Cu–Se"}, {"frequency_cm-1": 176, "symmetry": "B3u (∥ a)", "relative_intensity": 57, "raman_active": false, "kinetic_energy": "Se 55%, Cu 22%, Sc 20%", "motion": "stretches Cu–Se"}, {"frequency_cm-1": 202, "symmetry": "B2u (∥ b)", "relative_intensity": 1, "raman_active": false, "kinetic_energy": "Sc 75%"}, {"frequency_cm-1": 222, "symmetry": "B1u (∥ c)", "relative_intensity": 7, "raman_active": false, "kinetic_energy": "Sc 89%"}, {"frequency_cm-1": 232, "symmetry": "B2u (∥ b)", "relative_intensity": 30, "raman_active": false, "kinetic_energy": "Sc 87%"}]}, "structure": {"cell": {"a": 4.225, "b": 14.522, "c": 10.556}, "sites": [["Ba", "4c", 0, 0.2656, 0.25], ["Cu", "4c", 0, 0.5277, 0.25], ["Sc", "4a", 0, 0, 0], ["Te", "8f", 0, 0.3652, 0.5535], ["Se", "4c", 0, 0.9393, 0.25]], "relaxed_in": "r²SCAN+rVV10", "starting_structure": "a calculated one from the Open Quantum Materials Database"}, "ground_state": {"method": "r²SCAN+rVV10", "program": "dft", "energy_above_hull_meV_per_atom": 4, "magnetic_order": "none"}, "notes_on_the_results": {"notes": ["The Born charges, as means over directions and each element's atoms, are 2.95 for Ba, 0.47 for Cu, 4.04 for Sc, −2.47 for Te and −2.52 for Se. A line's dipole needn't follow from the mean Born charges, since their principal values run from 2.36 to 3.75 for Ba, from 2.36 to 4.98 for Sc, from −3.00 to −1.90 for Te and from −3.74 to −1.87 for Se."]}, "run_times": {"this_property": ["r²SCAN+rVV10 finite-difference Γ-point phonons with their ground state (12 atoms, 96 k-points): 2.7 min on 16 vCPUs (Intel Xeon).", "r²SCAN DFPT permittivity and Born charges with their ground state (12 atoms, 96 k-points, 324-point k-mesh for the density and further k-points of its own for the field's response): 2.6 min on 16 vCPUs (AMD EPYC).", "Together these used 85 vCPU-minutes."]}}